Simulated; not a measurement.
{"material": "YH₂ on α-Ga₂O₃(0001)", "family": "contacts to zinc oxide and gallium oxide", "design": {"semiconductor": "alpha-Ga2O3", "face": "(0001)", "contact": "YH2"}, "name": "YH₂ on α-Ga₂O₃(0001)", "semiconductor": "alpha-Ga2O3", "semiconductor_face": "(0001)", "contact": "YH2", "contact_structure": "relaxed from COD 9009050", "contact_space_group": "Fm-3m", "spin": "none, so any magnetic order is left out", "terminating_element": null, "segregated_element": null, "method": "Periodic cells of alternating semiconductor and contact, each with two interfaces and its own orientation of the contact, which takes the strain. The learned potential PET-MAD chose each cell's endings and arrangement. Our DFT code then relaxed all but the semiconductor's middle in r²SCAN (PAW, 480 eV). A barrier joins r²SCAN's Fermi level to the bulk's HSE06 band edges through the electrostatic potential in that middle, with spin–orbit coupling in the valence edge. It and the interface energy are means of the cell's two interfaces. The interface energy is against the bulk semiconductor and the strained contact, whose strain energy is the learned potential's, at the chemical potentials given, which are in the middle of any range that is left free, and against the pure element for any added atoms. That with no reservoir has each cell at the potentials that favour it least, of those that the two crystals allow. A relaxation has settled once its forces are under 0.12 eV/Å and the next step promises under 0.03 eV, or once they are under 0.35 eV/Å and two steps have gained under 0.03 eV.", "check_against_measurements": {"summary": "This method failed its comparison with measurements on such contacts. Against published electron barriers of 28 contacts on ZnO and β-Ga₂O₃, it was 0.57 eV off (root mean square), and 0.28 eV too low on average. The difference between two contacts was 0.75 eV off, which is worse than the 0.25 eV of predicting none, as it makes barriers vary with the metal far more than measured ones do. Compounds and interface energies are unchecked. That comparison came before the search was made to favour stoichiometric faces, and a rerun of most of its cases was still worse than predicting none. The calculated gaps of ZnO and β-Ga₂O₃ are only 2.50 and 4.19 eV, against a measured 3.35 (as quoted in Allen's thesis, University of Canterbury, 2008) and 4.88 (as quoted by Mock et al., Physical Review B 96, 245205, 2017), so hole barriers are probably too low. So these values are this method's, and aren't known to be a real contact's.", "properties": {}}, "notes": ["every interface is clean and at 0 K; the search lets the outer 3 to 4 Å of each crystal mix, which for a reactive metal can take up most or all of the contact, as that may be only 11 Å thick", "the search is short and can miss the lowest arrangement, and the barriers have no image lowering or band bending", "the k-mesh is shifted to leave out the zone's centre, so states at a band's very edge aren't sampled; a negative barrier means that the Fermi level lies in the band, and its size is rough", "VASP supplied the band edges' small steps from the k-mesh to the true extrema, and the spin–orbit shift", "in choosing the cells, any more or less O than a stoichiometric face has was priced at whichever end of the semiconductor's range of chemical potentials favours it least"], "caution": "Some of these results are doubtful; see the notes after them.", "electron_barrier_eV": 0.17, "hole_barrier_eV": 4.46, "hse06_band_gap_eV": 4.62, "interface_energy_J_per_m2": -4.03, "interface_energy_with_no_reservoir_J_per_m2": -0.81, "values_are": "means over the cells", "cells_without_a_result": 0, "barrier_standard_error_eV": 0.97, "barrier_standard_error_is": "from the difference between a cell's two interfaces", "chemical_potentials_against_the_elements_eV": {"Ga": -2.59, "O": -1.72, "Y": -1.22, "H": -0.61}, "cells": [{"contact_face": "(100)", "contact_strains_percent": [-0.4, -4.2], "area_angstrom2": 64.5, "formula": "H50Ga47O82Y30", "electron_barrier_eV": 0.17, "hole_barrier_eV": 4.46, "interface_energy_J_per_m2": -4.03, "rough_electron_barriers_at_the_semiconductors_upper_and_lower_faces_from_the_field_in_its_middle_eV": [1.14, -0.8], "depth_of_the_deepest_atom_whose_bonding_differs_from_the_bulks_angstrom": 3.7, "k_mesh": [6, 2, 1], "largest_force_eV_per_angstrom": 0.048, "relaxation_settled": true, "thickest_mixed_layer_angstrom": 3.0, "contact_atoms": 80, "contact_atoms_over_3.6_angstrom_from_the_semiconductors": 43, "structure_from_the_learned_potential": {"lattice_angstrom": [[4.984, 0.0, 0.0], [-2.492, 12.95, 0.0], [0.093, -2.021, 34.526]], "species": ["Y", "Y", "Y", "Y", "Y", "H", "H", "H", "H", "H", "H", "H", "H", "H", "O", "H", "Y", "Y", "Y", "O", "Y", "O", "O", "O", "O", "O", "O", "O", "Y", "Ga", "Ga", "Ga", "Ga", "Ga", "O", "O", "O", "O", "O", "O", "O", "O", "O", "Ga", "Ga", "Ga", "Ga", "Ga", "Ga", "O", "O", "O", "O", "O", "O", "O", "O", "O", "Ga", "Ga", "Ga", "Ga", "Ga", "Ga", "O", "O", "O", "O", "O", "O", "O", "O", "O", "Ga", "Ga", "Ga", "Ga", "Ga", "Ga", "O", "O", "O", "O", "O", "O", "O", "O", "O", "Ga", "Ga", "Ga", "Ga", "Ga", "Ga", "O", "O", "O", "O", "O", "O", "O", "O", "O", "Ga", "Ga", "Ga", "Ga", "Ga", "Ga", "O", "O", "O", "O", "O", "O", "O", "O", "O", "Ga", "Ga", "Ga", "Ga", "Ga", "Ga", "O", "O", "O", "O", "O", "O", "O", "O", "O", "Ga", "Ga", "Ga", "Ga", "Ga", "Ga", "O", "O", "O", "O", "O", "O", "O", "O", "O", "Y", "Y", "Y", "Y", "Y", "H", "O", "H", "H", "H", "H", "H", "H", "H", "H", "Y", "Y", "Y", "Y", "Y", "H", "H", "H", "H", "H", "H", "H", "H", "H", "H", "H", "Y", "Y", "Y", "Y", "Y", "H", "H", "H", "H", "H", "H", "H", "H", "H", "H", "Y", "Y", "Y", "Y", "Y", "H", "H", "H", "H", "H", "H", "H", "H", "H", "H"], "cartesian_positions_angstrom": [[0.204, 12.171, -13.388], [2.724, 4.497, -13.29], [0.214, 1.812, -13.25], [2.814, 9.554, -13.212], [0.204, 7.065, -13.102], [-2.303, 12.536, -13.346], [2.394, 1.306, -12.894], [1.289, 10.673, -12.362], [3.916, 3.203, -12.108], [1.425, 3.218, -12.118], [-0.982, 10.914, -12.131], [1.54, 8.344, -11.885], [-0.951, 5.602, -11.885], [1.52, 5.747, -11.802], [-0.967, 8.339, -11.796], [0.364, 12.426, -11.29], [2.665, 1.659, -10.739], [0.345, 10.133, -10.539], [0.321, 4.211, -10.427], [-0.03, 1.652, -10.56], [2.757, 7.279, -10.157], [2.213, 3.394, -9.617], [1.24, 8.494, -9.317], [1.829, 11.173, -9.258], [-1.022, 5.494, -9.137], [-1.223, 9.285, -9.123], [1.396, 5.782, -9.026], [2.375, 0.61, -8.914], [0.012, 0.146, -8.689], [2.561, 4.532, -8.191], [0.056, 8.652, -7.912], [2.565, 10.128, -7.822], [0.079, 5.757, -7.584], [2.497, 1.4, -7.234], [-1.577, 11.619, -6.961], [3.337, 3.036, -6.952], [0.992, 4.285, -6.834], [0.88, 9.962, -6.827], [0.714, 1.409, -6.816], [0.74, 7.294, -6.726], [-1.512, 8.633, -6.696], [3.281, 5.648, -6.684], [1.073, 12.925, -6.7], [2.498, 7.221, -5.874], [0.033, 11.477, -5.952], [0.008, 2.914, -5.891], [2.503, 4.36, -5.31], [-0.03, 8.629, -5.192], [4.994, -0.013, -5.368], [-0.741, 4.193, -4.534], [1.713, 5.896, -4.521], [-0.991, 7.185, -4.47], [1.726, 8.503, -4.505], [-0.755, 10.223, -4.519], [1.533, 11.49, -4.532], [-0.754, 12.844, -4.572], [4.228, 1.588, -4.542], [1.56, 2.886, -4.564], [0.0, 5.755, -3.657], [2.492, 10.072, -3.657], [2.492, 1.439, -3.657], [2.492, 7.194, -3.064], [0.0, 11.511, -3.064], [0.0, 2.878, -3.064], [3.249, 8.761, -2.24], [0.757, 7.066, -2.24], [3.471, 5.755, -2.24], [3.249, 0.128, -2.24], [-1.736, 11.382, -2.24], [0.979, 10.072, -2.24], [0.757, 4.445, -2.24], [3.249, 2.75, -2.24], [0.979, 1.439, -2.24], [0.0, 8.633, -1.417], [0.0, 0.0, -1.417], [2.492, 4.316, -1.417], [0.0, 5.755, -0.823], [2.492, 10.072, -0.823], [2.492, 1.439, -0.823], [1.736, 5.627, 0.0], [-0.757, 7.322, 0.0], [1.513, 8.633, 0.0], [-0.757, 9.944, 0.0], [1.736, 11.639, 0.0], [-0.979, 12.95, 0.0], [4.228, 1.311, 0.0], [1.736, 3.006, 0.0], [4.005, 4.316, 0.0], [2.492, 7.194, 0.823], [0.0, 11.511, 0.823], [0.0, 2.878, 0.823], [0.0, 8.633, 1.417], [2.492, 12.95, 1.417], [2.492, 4.316, 1.417], [0.757, 10.2, 2.24], [3.249, 8.505, 2.24], [0.979, 7.194, 2.24], [0.757, 1.567, 2.24], [0.757, 12.821, 2.24], [-1.513, 11.511, 2.24], [3.249, 5.884, 2.24], [0.757, 4.188, 2.24], [3.471, 2.878, 2.24], [2.492, 10.072, 3.064], [2.492, 1.439, 3.064], [0.0, 5.755, 3.064], [2.492, 7.194, 3.657], [0.0, 11.511, 3.657], [0.0, 2.878, 3.657], [-0.748, 7.076, 4.51], [1.75, 8.765, 4.5], [-0.981, 10.085, 4.519], [1.73, 11.377, 4.498], [1.735, 0.136, 4.499], [3.994, 1.444, 4.501], [1.728, 2.742, 4.496], [-0.753, 4.442, 4.483], [1.519, 5.752, 4.494], [0.021, 8.664, 5.292], [2.481, 12.947, 5.238], [2.499, 4.295, 5.245], [2.492, 10.086, 5.95], [2.466, 1.422, 5.923], [0.014, 5.775, 5.873], [3.253, 5.612, 6.695], [-1.532, 8.606, 6.763], [-1.703, 11.666, 6.743], [0.808, 7.336, 6.744], [0.721, 1.38, 6.753], [0.93, 12.922, 6.771], [0.888, 4.331, 6.751], [0.775, 9.972, 6.789], [3.207, 2.968, 6.781], [2.544, 7.148, 7.546], [-0.078, 2.866, 7.727], [-0.012, 11.533, 7.792], [-2.492, 12.946, 7.948], [2.389, 4.414, 7.994], [0.011, 8.613, 8.081], [-0.824, 7.131, 8.992], [-0.803, 10.161, 8.936], [1.86, 6.004, 9.015], [1.711, 0.053, 9.108], [1.246, 3.329, 9.102], [4.406, 1.385, 9.155], [3.788, 3.931, 9.124], [1.565, 11.664, 9.209], [1.46, 8.688, 9.343], [2.712, 2.164, 10.13], [0.227, 5.15, 10.103], [2.785, 7.632, 10.538], [0.491, 10.208, 10.561], [-2.237, 12.759, 10.64], [1.484, 3.769, 11.775], [-0.898, 8.884, 11.852], [3.972, 3.622, 11.811], [-0.935, 6.174, 11.824], [-0.887, 11.566, 11.924], [1.568, 1.16, 11.901], [1.503, 6.328, 11.85], [3.966, 1.101, 11.928], [1.642, 11.483, 12.051], [1.624, 8.904, 12.08], [2.773, 4.959, 13.15], [0.287, 2.454, 13.178], [0.28, 7.61, 13.223], [2.917, 10.158, 13.298], [0.317, 12.738, 13.344], [0.297, 10.425, 13.593], [1.637, 11.57, 14.685], [-0.935, 8.819, 14.665], [4.028, 3.728, 14.513], [1.55, 1.174, 14.555], [1.56, 6.267, 14.529], [1.609, 8.833, 14.604], [-0.958, 6.274, 14.514], [4.045, 1.181, 14.567], [-0.988, 11.583, 14.711], [1.537, 3.714, 14.513], [-2.179, 12.855, 15.946], [0.331, 10.203, 15.862], [0.306, 4.995, 15.877], [2.797, 2.465, 15.895], [2.807, 7.549, 15.922], [-0.929, 11.498, 17.227], [1.568, 8.896, 17.218], [1.548, 3.737, 17.242], [4.047, 1.202, 17.251], [-0.93, 6.266, 17.233], [-0.927, 8.898, 17.23], [1.56, 6.261, 17.232], [1.554, 1.202, 17.254], [1.562, 11.501, 17.24], [4.051, 3.734, 17.244], [0.309, 12.837, 18.523], [2.804, 10.199, 18.583], [2.808, 5.002, 18.59], [0.313, 2.466, 18.596], [0.33, 7.556, 18.524], [1.528, 11.576, 19.78], [-0.909, 8.825, 19.832], [4.072, 3.766, 19.967], [1.537, 1.122, 19.941], [1.553, 6.286, 19.963], [1.556, 8.852, 19.805], [-0.887, 6.268, 19.895], [4.063, 1.131, 19.937], [-0.938, 11.556, 19.742], [1.552, 3.749, 19.959]]}, "structure_relaxed_in_r2scan": {"lattice_angstrom": [[4.984, 0.0, 0.0], [-2.492, 12.95, 0.0], [0.086, -2.052, 34.508]], "species": ["Y", "Y", "Y", "Y", "Y", "H", "H", "H", "H", "H", "H", "H", "H", "H", "O", "H", "Y", "Y", "Y", "O", "Y", "O", "O", "O", "O", "O", "O", "O", "Y", "Ga", "Ga", "Ga", "Ga", "Ga", "O", "O", "O", "O", "O", "O", "O", "O", "O", "Ga", "Ga", "Ga", "Ga", "Ga", "Ga", "O", "O", "O", "O", "O", "O", "O", "O", "O", "Ga", "Ga", "Ga", "Ga", "Ga", "Ga", "O", "O", "O", "O", "O", "O", "O", "O", "O", "Ga", "Ga", "Ga", "Ga", "Ga", "Ga", "O", "O", "O", "O", "O", "O", "O", "O", "O", "Ga", "Ga", "Ga", "Ga", "Ga", "Ga", "O", "O", "O", "O", "O", "O", "O", "O", "O", "Ga", "Ga", "Ga", "Ga", "Ga", "Ga", "O", "O", "O", "O", "O", "O", "O", "O", "O", "Ga", "Ga", "Ga", "Ga", "Ga", "Ga", "O", "O", "O", "O", "O", "O", "O", "O", "O", "Ga", "Ga", "Ga", "Ga", "Ga", "Ga", "O", "O", "O", "O", "O", "O", "O", "O", "O", "Y", "Y", "Y", "Y", "Y", "H", "O", "H", "H", "H", "H", "H", "H", "H", "H", "Y", "Y", "Y", "Y", "Y", "H", "H", "H", "H", "H", "H", "H", "H", "H", "H", "H", "Y", "Y", "Y", "Y", "Y", "H", "H", "H", "H", "H", "H", "H", "H", "H", "H", "Y", "Y", "Y", "Y", "Y", "H", "H", "H", "H", "H", "H", "H", "H", "H", "H"], "cartesian_positions_angstrom": [[0.225, 12.178, -13.388], [2.732, 4.567, -13.295], [0.243, 1.871, -13.296], [2.846, 9.526, -13.226], [0.212, 7.069, -13.111], [-2.281, 12.586, -13.251], [2.367, 1.288, -12.866], [1.355, 10.717, -12.375], [3.886, 3.233, -12.047], [1.473, 3.204, -12.082], [-0.974, 10.928, -12.144], [1.574, 8.408, -11.826], [-0.999, 5.69, -11.818], [1.506, 5.748, -11.751], [-0.897, 8.402, -11.72], [0.36, 12.436, -11.271], [2.662, 1.687, -10.751], [0.382, 10.078, -10.608], [0.332, 4.239, -10.474], [-0.082, 1.637, -10.487], [2.777, 7.291, -10.227], [2.09, 3.334, -9.51], [1.336, 8.534, -9.229], [1.83, 11.183, -9.216], [-1.018, 5.419, -9.104], [-1.164, 9.345, -9.092], [1.397, 5.819, -8.985], [2.384, 0.612, -8.903], [-0.012, 0.162, -8.732], [2.539, 4.536, -8.196], [0.077, 8.67, -7.909], [2.562, 10.118, -7.84], [0.079, 5.754, -7.577], [2.482, 1.412, -7.258], [-1.611, 11.615, -6.884], [3.317, 3.038, -6.893], [0.977, 4.295, -6.78], [0.871, 9.951, -6.767], [0.71, 1.398, -6.78], [0.722, 7.299, -6.688], [-1.515, 8.625, -6.68], [3.268, 5.648, -6.66], [1.042, 12.938, -6.668], [2.493, 7.222, -5.877], [0.031, 11.48, -5.949], [-0.002, 2.906, -5.876], [2.495, 4.355, -5.323], [-0.028, 8.631, -5.212], [5.003, -0.031, -5.404], [-0.755, 4.19, -4.502], [1.719, 5.89, -4.491], [-0.991, 7.191, -4.446], [1.723, 8.498, -4.475], [-0.75, 10.211, -4.484], [1.53, 11.496, -4.503], [-0.763, 12.837, -4.528], [4.235, 1.581, -4.508], [1.55, 2.894, -4.525], [0.0, 5.755, -3.657], [2.492, 10.072, -3.657], [2.492, 1.439, -3.657], [2.492, 7.194, -3.064], [0.0, 11.511, -3.064], [0.0, 2.878, -3.064], [3.249, 8.761, -2.24], [0.757, 7.066, -2.24], [3.471, 5.755, -2.24], [3.249, 0.128, -2.24], [-1.736, 11.382, -2.24], [0.979, 10.072, -2.24], [0.757, 4.445, -2.24], [3.249, 2.75, -2.24], [0.979, 1.439, -2.24], [0.0, 8.633, -1.417], [0.0, 0.0, -1.417], [2.492, 4.316, -1.417], [0.0, 5.755, -0.823], [2.492, 10.072, -0.823], [2.492, 1.439, -0.823], [1.736, 5.627, 0.0], [-0.757, 7.322, 0.0], [1.513, 8.633, 0.0], [-0.757, 9.944, 0.0], [1.736, 11.639, 0.0], [-0.979, 12.95, 0.0], [4.228, 1.311, 0.0], [1.736, 3.006, 0.0], [4.005, 4.316, 0.0], [2.492, 7.194, 0.823], [0.0, 11.511, 0.823], [0.0, 2.878, 0.823], [0.0, 8.633, 1.417], [2.492, 12.95, 1.417], [2.492, 4.316, 1.417], [0.757, 10.2, 2.24], [3.249, 8.505, 2.24], [0.979, 7.194, 2.24], [0.757, 1.567, 2.24], [0.757, 12.821, 2.24], [-1.513, 11.511, 2.24], [3.249, 5.884, 2.24], [0.757, 4.188, 2.24], [3.471, 2.878, 2.24], [2.492, 10.072, 3.064], [2.492, 1.439, 3.064], [0.0, 5.755, 3.064], [2.492, 7.194, 3.657], [0.0, 11.511, 3.657], [0.0, 2.878, 3.657], [-0.744, 7.077, 4.477], [1.738, 8.768, 4.46], [-0.984, 10.081, 4.478], [1.733, 11.384, 4.46], [1.728, 0.14, 4.465], [3.993, 1.438, 4.464], [1.732, 2.749, 4.463], [-0.765, 4.444, 4.453], [1.512, 5.749, 4.462], [0.017, 8.67, 5.301], [2.477, 12.947, 5.251], [2.492, 4.301, 5.259], [2.488, 10.087, 5.959], [2.46, 1.422, 5.928], [0.003, 5.785, 5.892], [3.231, 5.632, 6.668], [-1.539, 8.606, 6.711], [-1.712, 11.668, 6.701], [0.81, 7.34, 6.717], [0.708, 1.374, 6.709], [0.933, 12.922, 6.73], [0.891, 4.324, 6.714], [0.759, 9.979, 6.74], [3.208, 2.976, 6.74], [2.535, 7.175, 7.606], [-0.083, 2.849, 7.736], [-0.02, 11.554, 7.82], [-2.499, 12.935, 7.948], [2.382, 4.423, 7.985], [-0.004, 8.623, 8.068], [-0.89, 7.167, 8.931], [-0.788, 10.157, 8.912], [1.826, 5.97, 9.003], [1.671, 0.008, 9.026], [1.271, 3.287, 9.065], [4.384, 1.395, 9.11], [3.817, 3.962, 9.07], [1.557, 11.671, 9.165], [1.483, 8.646, 9.262], [2.762, 2.229, 10.181], [0.252, 5.096, 10.16], [2.783, 7.621, 10.57], [0.522, 10.179, 10.557], [-2.224, 12.761, 10.644], [1.52, 3.763, 11.735], [-0.866, 8.881, 11.772], [4.008, 3.612, 11.75], [-0.958, 6.171, 11.801], [-0.843, 11.566, 11.854], [1.572, 1.168, 11.846], [1.481, 6.315, 11.828], [3.975, 1.089, 11.888], [1.675, 11.475, 11.988], [1.646, 8.9, 12.018], [2.78, 4.95, 13.176], [0.3, 2.442, 13.189], [0.278, 7.619, 13.224], [2.937, 10.156, 13.28], [0.341, 12.737, 13.335], [0.345, 10.37, 13.504], [1.652, 11.536, 14.646], [-0.936, 8.83, 14.625], [4.041, 3.714, 14.518], [1.571, 1.17, 14.537], [1.578, 6.274, 14.515], [1.63, 8.846, 14.586], [-0.951, 6.267, 14.508], [4.06, 1.168, 14.555], [-0.96, 11.548, 14.668], [1.545, 3.702, 14.522], [-2.163, 12.826, 15.884], [0.345, 10.194, 15.857], [0.314, 4.999, 15.866], [2.808, 2.455, 15.879], [2.815, 7.562, 15.886], [-0.922, 11.491, 17.209], [1.579, 8.886, 17.208], [1.554, 3.735, 17.234], [4.073, 1.183, 17.224], [-0.924, 6.266, 17.231], [-0.92, 8.891, 17.207], [1.571, 6.261, 17.22], [1.553, 1.186, 17.226], [1.577, 11.5, 17.213], [4.063, 3.733, 17.233], [0.315, 12.82, 18.483], [2.809, 10.196, 18.542], [2.815, 4.998, 18.612], [0.317, 2.455, 18.59], [0.342, 7.568, 18.507], [1.528, 11.561, 19.78], [-0.898, 8.834, 19.845], [4.096, 3.76, 19.948], [1.551, 1.109, 19.932], [1.548, 6.302, 19.954], [1.57, 8.857, 19.818], [-0.852, 6.262, 19.905], [4.049, 1.122, 19.923], [-0.946, 11.556, 19.736], [1.546, 3.756, 19.938]]}}], "notes_on_the_results": {"notes": ["in cell 1 one or more of the contact's atoms have at least four O neighbours, as in their oxide, which the mixed layer's thickness can miss; the barrier is that of this reacted interface", "in cell 1 the two interfaces together hold much more O than the semiconductor's formula gives, as the search could add and remove atoms; a real contact with less O to draw on could have another barrier", "at electron barriers under 0.27 eV the Fermi level is inside r²SCAN's own conduction band, whose electrons may hold the barrier up", "in its cell the two crystals have mixed, so the interface isn't abrupt: the barrier there is that of the mixed layer found, and not of the contact's own crystal and face, and the interface energy includes the heat of that reaction, as far as this thin cell and short search let it go", "the search could add or remove atoms at the chemical potentials given, as if from a reservoir, and the interface energy includes what that gained; had the two crystals been their only source, with pure elements left over, the same cells would give −0.81 J/m², or less if those elements reacted in turn"]}, "run_times": ["structure search with the learned potential PET-MAD (209 atoms): 1,039 s on 16 vCPUs (Intel Xeon).", "r²SCAN relaxation in our DFT code (209 atoms): 294 s on 16 vCPUs (AMD EPYC).", "r²SCAN single point in our DFT code (209 atoms): 358 s on 16 vCPUs (AMD EPYC)."]}